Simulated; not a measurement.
{"formula": "CaNi3CoO8", "space_group": "R-3m", "property": "lattice thermal conductivity", "of": {"temperature_K": 300}, "method": {"name": "harmonic phonons by finite displacements in r²SCAN+U", "program": "Our DFT code for the forces and phonopy 4.13 for the interpolation, with our own scripts for the force constants and sums", "known_error": "In our tests of r²SCAN, 11 of 136 crystals with a measured structure had an imaginary mode, and in 7 crystals whose lowest mode was at 20i to 73i cm⁻¹, VASP's lay within 9 cm⁻¹ of it."}, "notes": ["The electrons are smeared by 0.15 eV, which weakens any anomaly that comes from the Fermi surface.", "The k-points can move a metal's low modes far: in our tests a denser mesh raised one by half in one metal, and made a large imaginary one real in another.", "The spectrum is that of this magnetic state, and weak moments that the real metal lacks could hide an instability.", "Wavevectors q are in the reciprocal axes of the conventional cell.", "The remaining notes are on the crystal's structure and ground state.", "r²SCAN+U can choose the wrong magnetic order, or give one to a crystal that really has none."], "caution": "Some of these results are doubtful; see the notes after them.", "values": {"conductivity_W_per_m_K": null}, "structure": {"cell": {"a": 5.596, "c": 16.502}, "sites": [["Ca", "3a", 0, 0, 0], ["Ni", "9d", 0.5, 0, 0.5], ["Co", "3b", 0, 0, 0.5], ["O", "6c", 0, 0, 0.2232], ["O", "18h", 0.1671, 0.8329, 0.1058]], "relaxed_in": "r²SCAN+U (U = 2.4 eV on Ni and 2.3 eV on Co)", "starting_structure": "a calculated one, made by putting other elements into a structure from the Materials Project or the Crystallography Open Database and relaxing it with the learned potential PET-OMat"}, "ground_state": {"method": "r²SCAN+U", "program": "our DFT code", "energy_above_hull_meV_per_atom": 52, "magnetic_order": "ferromagnetic", "kind_of_order_is_decided_in_this_method": false}, "notes_on_the_results": {"notes": ["No conductivity was calculated, since the Boltzmann equation needs every phonon to be real.", "The imaginary modes weren't calculated again with more k-points, although too few can make one where the bands are steep.", "There are imaginary modes at 4 of the 4 wavevectors that were calculated. The lowest calculated mode is 1636i cm⁻¹ at q = (1/2, 0, 1/2). It has 99% of its kinetic energy on O, and moves the atoms mostly perpendicular to c. O moves furthest. So the crystal, as calculated, would distort at 0 K. But the noise in the force constants is put at 3.42 eV/Å², far above the usual. With a Hubbard U that can mean that the slightest shifts rearrange the electrons, so that the forces aren't proportional to them. The size of that frequency then means little.", "With a Hubbard U, so large an imaginary mode, beside unusually noisy force constants, probably means that the electrons' calculated state is itself unstable, or nearly so, to an order of charges or orbitals that its cell or symmetry leaves out. It then doesn't show that the real crystal distorts. So none of its frequencies counts as a value.", "r²SCAN can invent an imaginary mode in a magnetic metal: in our test it gave a stable ferromagnet (hcp Co) a large one, in two programs. But 10% of the modes in its spectrum are imaginary, against 1% in that test.", "The remaining notes are on the crystal's structure and ground state.", "The magnetic order is undecided, since the lowest states are too close to rank with confidence.", "The ground state's Fermi level lies about 0.5 eV above a gap of about 0.9 eV, with 1 electron between them for every 13 atoms.", "The crystal comes out as a metal with its U, which suits insulators: a U favours moments, and an order of charges or orbitals that would open a gap can be missed."]}, "run_times": {"this_property": ["Our DFT code, r²SCAN+U single point, 46 runs (spin-polarised): from 13 s (13 atoms, 400 k-points) to 3.7 min (26 atoms, 200 k-points) on 16 vCPUs (AMD EPYC), summing to 1.9 h.", "phonopy, phonon spectrum and thermal properties from given force constants (13 atoms): 2 s on 4 vCPUs (AMD EPYC).", "phonopy, phonon density of states from given force constants (13 atoms): 1 s on 4 vCPUs (AMD EPYC).", "Together these used 30 vCPU-hours."]}}